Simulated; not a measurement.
{"formula": "Bi3FeO6", "space_group": "Cmc2_1", "property": "surface energy and band edges", "of": {"face": "(0 1 0)", "termination": "2 O, with O at 0.28 Å beneath it as cut"}, "method": {"name": "r²SCAN+U (U = 2.5 eV on Fe) on a slab, with HSE06 for the band edges that are marked so", "program": "dft", "known_error": "Magnets with a gap are untested, and on ten faces of other crystals ionisation energies were on average 0.8 eV too low in r²SCAN and 0.4 eV off in HSE06, and up to 1.7 and 1.1 too low. No slab in those tests had a U."}, "notes": ["The slab was started in the crystal's magnetic order, and no other was tried at the face.", "The moments are sizes, for each element's outermost atoms, however deep those lie. Each is within a sphere whose radius is about 0.4 of its atom's shortest bond, so a change in that bond at the face changes the value by that alone.", "The cut breaks 7.6 Bi–O (2.56 Å) bonds per nm², besides 7.6 Bi–O (2.73 Å) contacts, for the two new faces together.", "With a U, the d or f electrons at a face may have several states, and no other was sought.", "The slab is bare and stoichiometric. A learned potential (PET-OMat) chose its cut and starting positions, from which r²SCAN+U relaxed it, with its middle held. A reconstruction may have been missed.", "The remaining notes are on the crystal's structure and ground state.", "In our tests on oxides, the gap in r²SCAN with a U missed measured ones by 0.5 eV on average, and was about as often too wide as too narrow.", "With spin–orbit coupling a gap in r²SCAN+U is usually too narrow, so it needn't be nearer the real one than the gap without.", "r²SCAN+U can choose the wrong magnetic order, or give one to a crystal that really has none."], "caution": "Some of these results are doubtful; see the notes after them.", "values": {"surface_energy_J_per_m2": 0.38, "ionisation_energy_eV": 6.03, "electron_affinity_eV": 3.75, "ionisation_energy_hse06_eV": 6.5, "electron_affinity_hse06_eV": 3.44, "gap_at_face_eV": 2.28, "tensile_surface_stress_averaged_over_directions_N_per_m": -0.1, "outer_atoms_move_out_from_slab_middle_A": {"O": -0.11}, "moment_within_spheres_of_topmost_atoms_μB": {"Fe": 3.7}, "their_moment_within_spheres_in_the_crystal_μB": {"Fe": 3.71}}, "structure": {"cell": {"a": 9.514, "b": 11.79, "c": 5.501}, "sites": [["Bi", "4a", 0, 0.1028, 0], ["Bi", "8b", 0.193, 0.3836, -0.0131], ["Fe", "4a", 0, 0.3062, 0.5401], ["O", "4a", 0, 0.2743, 0.2079], ["O", "4a", 0, 0.442, 0.72], ["O", "8b", 0.1526, 0.0342, 0.2521], ["O", "8b", 0.163, 0.2468, 0.701]], "relaxed_in": "r²SCAN+U (U = 2.5 eV on Fe)", "starting_structure": "a calculated one from the Alexandria database", "slab": {"atoms": 60, "thickness_A": 17.7, "surface_cell": {"a": 5.5, "b": 9.51, "gamma": 90.0}}}, "ground_state": {"method": "r²SCAN+U", "program": "dft", "energy_above_hull_meV_per_atom": 70, "magnetic_order": "antiferromagnetic"}, "notes_on_the_results": {"notes": ["Relaxed in a learned potential, the crystal itself gains a little by distorting, which may have lowered this surface energy by up to 0.03 J/m².", "The values leave out spin–orbit coupling, which takes the crystal's gap from 2.28 to 2.13 eV, and can move both band edges."]}, "run_times": {"this_property": ["The learned potential PET-OMat, first guess at the structure, which DFT may not use (20 atoms): 10 s on 4 vCPUs (Intel Xeon).", "The learned potential PET-OMat, screening and relaxations of candidate slabs, 3 runs (at most 96 atoms): from 62 s (1 face) to 3.9 min (12 faces) on 16 vCPUs (Intel Xeon), summing to 6.2 min.", "r²SCAN+U relaxation in a fixed cell, 6 runs (spin-polarised, cell with vacuum): from 72 s (40 atoms, 9 k-points, 9 steps) to 8.9 min (100 atoms, 6 k-points, 11 steps) on 16 vCPUs (AMD EPYC), summing to 20 min.", "r²SCAN+U single point, 12 runs (spin-polarised): from 12 s (20 atoms, 48 k-points) to 2.8 min (100 atoms, 8 k-points, cell with vacuum) on 16 vCPUs (AMD EPYC), summing to 11 min.", "r²SCAN+U single point with band energies, 3 runs (spin-polarised, cell with vacuum): from 2.8 min (60 atoms, 12 k-points, bands at 18 k-points) to 6.8 min (100 atoms, 8 k-points, bands at 22 k-points) on 16 vCPUs (AMD EPYC), summing to 13 min.", "r²SCAN+U single point with band energies (20 atoms, 36 k-points, bands at 1 k-point, spin-polarised): 40 s on 4 vCPUs (AMD EPYC).", "HSE06 single point with band energies (20 atoms, 36 k-points, bands at 2 k-points, spin-polarised): 2.0 min on 16 vCPUs (AMD EPYC).", "HSE06 single point, 2 runs (40 atoms, 6 k-points, spin-polarised, cell with vacuum): 37 to 39 min each on 16 vCPUs (AMD EPYC).", "HSE06 single point (60 atoms, 6 k-points, spin-polarised, cell with vacuum): 65 min on 32 vCPUs (AMD EPYC).", "Together these used 69 vCPU-hours.", "These runs were for 3 cuts of its faces together."]}}